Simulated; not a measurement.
{"fragment": "EtCp", "formula": "C7H9", "abbreviations": {"EtCp": "ethylcyclopentadienyl, C7H9"}, "face": "Co(0001)", "about": "Part of a network of reactions for the thermal atomic layer deposition of Co on itself. The slab was cut from the crystal at rev-vdW-DF2's lattice (a = 2.478, c = 4.003 Å), and is 6.0 Å thick, with its lowest 50% of atoms held. It's a magnet in rev-vdW-DF2, with up to 1.7 μB on an atom, and the learned potentials that proposed its structures take no spin. In rev-vdW-DF2's tests of this slab with Cl, CO and an adatom, a finer k-mesh than the energies' moved an energy of adsorption by up to 0.02 eV (1.2%), a wider cell (where the site was the same) by 0.01 eV (0.7%), and more held layers by 0.02 eV (0.9%), where the percentages are of those energies' mean size. r²SCAN+rVV10 makes the clean slab a stronger magnet than rev-vdW-DF2 does (1.80 μB an atom against 1.67), and can stand apart on it: counted from CH₄ and H₂, it puts a C atom 0.67 eV higher, against at most 0.13 on the pure metals without spin.", "method": "Plane-wave PAW DFT. rev-vdW-DF2 made the structures and vibrations, from starts that learned potentials proposed, and r²SCAN+rVV10, optB88-vdW and RPBE are single points on those structures. optB88-vdW is close kin to rev-vdW-DF2, so their agreement shows little, and RPBE has no dispersion, so it binds large fragments too weakly. A star marks what is adsorbed. Each fragment is alone in its cell on a clean face, where a film that grows is crowded and rough. Energies are electronic, with no zero-point energy unless they say so. The slab is Co64, with its lowest 32 atoms held, in a cell of 0.85 nm² by 25 Å, with a dipole correction. Its k-mesh is 2×2 shifted for structures and 3×3 shifted for energies, which are extrapolated from a Gaussian smearing of 0.2 eV. Each energy had a search for lower electronic states. rev-vdW-DF2's also tested for a magnet, and the other methods have spin only where it found one. Free molecules and solids were relaxed in rev-vdW-DF2 too, in cells and meshes of their own, and each method has one cutoff for them and the slab. Atoms count as bonded within 1.22 times the sum of their covalent radii plus 0.1 Å, and hollows of different stacking aren't told apart. Wavenumbers are with the slab held still, so by the reduced mass the stretch of a bond to one of its atoms is too low, by up to about half where that atom is much the lighter.", "search": "The learned potential PET-MAD relaxed 112 starts, which were made by docking it at random sites. It then tried 96 changes to the lowest. Another learned potential relaxed 144 more starts. DFT relaxed 5 of the proposed structures.", "known_errors": ["Against 9 binding energies of H, O and small molecules on Ru, Rh and Ir, derived from measurements, the mean absolute error was 0.33 eV (29% of the mean size) in rev-vdW-DF2, 0.49 (43%) in r²SCAN+rVV10, 0.33 (29%) in optB88-vdW and 0.29 (25%) in RPBE. In rev-vdW-DF2, all of them were too strong. RPBE's error is mostly that of NH₃ and two alkanes, which it binds too weakly or not at all. In rev-vdW-DF2, 7 differences between them of over 0.2 eV (0.61 on average) were 25% off, and 100% had the right sign. So rev-vdW-DF2 missed our pass mark (0.2 eV and 25%, with differences under 50% off and 85% right in sign). Trends between faces are barely tested. No measured case had a halogen, a precursor or a large ligand, or was on Mo or a compound.", "A random 75 early fragments were searched again, about three times as hard and from another seed. In rev-vdW-DF2 that found a state over 0.1 eV lower (3% of a mean formation energy) in 6 of them, by at most 0.8 eV. The larger ones among them had had about 50 to 65 starts on PET-MAD, where later ones have 112."], "first_starts_that_became_something_else_on_PET-MAD": {"cyclo[C(CH2CH3)CCHCHCH]* + H*": 3, "cyclo[C(CH2CH3)CHCCHCH]* + H*": 3, "cyclo[C(CH2CH3)CCCHCH]* + 2 H*": 2, "CH3CH2CCHCHCHCH*": 1}, "formation_energy_eV": {"reaction": "7 CH4(g) → (EtCp)* + 9.5 H2(g)", "rev-vdW-DF2": 5.29, "r²SCAN+rVV10": 6.15, "optB88-vdW": 5.38, "RPBE": 7.89, "range": "2.60 eV, 42% of their mean size (0.86 eV without RPBE)", "signs": "agree"}, "in_rev-vdW-DF2": {"bonded": "C to 1 Co (×4); C to 2 Co", "bonds_to_the_slab_Å": {"C8–Co(s)": [2.01], "C9–Co(s)": [2.14], "C11–Co(s)": [2.09], "C13–Co(s)": [2.02], "C15–Co(s)": [2.26, 2.35]}, "own_bonds_Å": {"C1–C5": 1.54, "C5–C8": 1.51, "C8–C9": 1.48, "C9–C11": 1.45, "C11–C13": 1.47, "C8–C15": 1.47, "C13–C15": 1.46}, "bader_charge_e": -0.48, "bader_charges_e": {"C1": 0.03, "C5": 0.06, "C8": -0.11, "C9": -0.16, "C11": -0.14, "C13": -0.14, "C15": -0.19}, "work_function_eV": {"clean": 5.21, "with_it": 4.06}, "d_band_centre_of_the_bonded_atoms_when_clean_eV": -1.39, "moment_of_the_cell_μB": {"clean": 106.89, "with_it": 105.18}, "largest_move_of_a_slab_atom_Å": 0.12, "wavenumbers_cm-1": "61 62 92 106 123 191 210 273 291 338 407 572 580 658 730 742 751 766 803 859 869 927 945 955 1006 1014 1026 1130 1170 1216 1257 1275 1287 1309 1341 1355 1410 1443 1449 2888 2929 2942 2999 3007 3011 3047 3065 3078", "poses_and_their_eV_above_it_on_the_structures_mesh": [["C to 1 Co (×4); C to 2 Co", 0.0], ["C to 1 Co (×4); C to 2 Co", 0.03], ["C to 1 Co (×4); C to 2 Co", 0.05], ["C to 1 Co (×5)", 0.07]], "structure_Å": "C1 0.00 0.00 4.39; H2 -0.02 -1.06 4.69; H3 -0.75 0.54 4.98; H4 0.99 0.41 4.64; C5 -0.29 0.14 2.88; H6 -0.30 1.21 2.61; H7 -1.30 -0.24 2.66; C8 0.72 -0.60 2.04; C9 2.15 -0.20 2.02; H10 2.48 0.76 2.43; C11 2.97 -1.39 2.05; H12 3.97 -1.43 2.49; C13 2.08 -2.56 2.02; H14 2.33 -3.50 2.51; C15 0.71 -2.06 1.93; H16 -0.15 -2.64 2.29; Co(s) 0.42 -0.68 0.06; Co(s) 2.97 -0.65 0.10; Co(s) 1.68 -2.86 0.05"}, "run_times": ["a search for a fragment's poses with the learned potential PET-MAD (80 atoms): 612 s on 16 vCPUs (AMD EPYC).", "relaxations with a learned potential, and not DFT (80 atoms): 19 s on one shared H100.", "rev-vdW-DF2 relaxation of a slab, 6 runs (64 to 80 atoms): 82 to 793 s each on 16 vCPUs (AMD EPYC, Intel Xeon).", "rev-vdW-DF2 single point on a slab, with a search for lower electronic states, 3 runs (64 to 80 atoms): 125 to 431 s each on 16 vCPUs (AMD EPYC, Intel Xeon).", "r²SCAN+rVV10 single point on a slab, with a search for lower electronic states, 2 runs (64 to 80 atoms): 301 to 345 s each on 16 vCPUs (AMD EPYC).", "optB88-vdW single point on a slab, with a search for lower electronic states, 2 runs (64 to 80 atoms): 136 to 343 s each on 16 vCPUs (AMD EPYC, Intel Xeon).", "RPBE single point on a slab, with a search for lower electronic states, 2 runs (64 to 80 atoms): 103 to 218 s each on 16 vCPUs (AMD EPYC, Intel Xeon).", "rev-vdW-DF2 force constants of an adsorbate by finite differences in the DFT code, 3 runs (80 atoms): 661 to 1,825 s each on 16 vCPUs (AMD EPYC, Intel Xeon)."]}